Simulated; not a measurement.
{"material": "amorphous SiO₂/largely crystalline HfO₂ with an oxide layer of 50% In and 50% Li, at 3.6×10¹⁴ cations/cm²", "family": "thinner and thicker dipole layers between amorphous silica and largely crystalline hafnia", "design": {"dopant": "Li", "codopant": "In", "share": 50, "cations": 4}, "added_cations_1e14_per_cm2": {"In": 1.81, "Li": 1.81}, "method": "Learned potentials made this structure. NEP89 quenched the two films, and PET-MAD relaxed them, and then, with every mass set to 25 u, melted the middle of the stack at 5000 K, held it at 3200 K for 4.5 ps, cooled it to 1400 K in 9 ps and then to 100 K, and relaxed it. r²SCAN at 500 eV (PAW, Γ point, dipole correction) then relaxed it for up to 12 steps, towards 0.12 eV/Å. Atoms tagged 0 stayed where the potentials put them, and those tagged 2 moved as one body. The undoped stacks' and crystalline oxides' values were calculated beforehand in the DFT code, with the same PAW files. A threshold shift is the vacuum step of a blank, which is the same stack with a layer of HfO₂, less this stack's. The blank's layer has as many cations as this one. What HSE06 adds to the blank is taken from a blank with eight. No cell was tested for whether bonds still join the silica to the hafnia.", "check_against_measurements": "At this dose the method failed its check. With La, Al and Y, mean shifts from the blank were 0.165 V off, where predicting no shift gives 0.166, though the three came out in the measured order. From the stack with no layer, which wasn't the check's zero, they were 0.05 V off. The measured values were interpolated or scaled from other doses, and the other elements and quantities are unchecked at this one. No measured shift was compared for In. No measured shift was compared for Li.", "limits": "There is no silicon channel, gate metal or fixed charge, and the layer was put at the interface by hand. The potentials have no explicit long-range electrostatics. PET-MAD's energies favour large dipoles more than r²SCAN's do, so it probably exaggerates differences between layers. The slab's free faces can set its gap. The melt's height is fixed by an assumed volume for each oxide, which the added thickness mostly repeats.", "note": "This is one small glass. Its step scatters from glass to glass by 0.6 to 1.2 V, depending on the layer, so only the mean of many is a prediction. A state's shares are as the DFT code divides it among the atoms, and another division would give other shares.", "zero_of_the_shifts": "The blank only adds HfO₂ to HfO₂, which should shift nothing, yet its vacuum step lies 0.21 ± 0.05 V from that of the stack with no layer, for an unknown cause. So the zero of these shifts is unsure by about that much, and those from the blank were mostly more negative than the measured ones.", "threshold_shift_of_all_cells_V": {"mean": -0.477, "standard_error": 0.083, "cells": 128, "mean_from_the_stack_with_no_layer": -0.264}, "r2SCAN": {"vacuum_step_hafnia_less_silica_eV": -0.817, "slab_gap_eV": 3.815, "highest_filled_state_shares": {"O": 0.96, "Si": 0.0, "Hf": 0.04, "Li": 0.0, "In": 0.0}, "lowest_empty_state_shares": {"O": 0.56, "Si": 0.04, "Hf": 0.14, "Li": 0.0, "In": 0.25}, "threshold_shift_V": -0.821, "largest_force_left_eV_per_angstrom": 0.565, "dopants": {"In": {"effective_coordination_number": 3.9, "oxygen_bond_angstrom": 2.069, "share_of_its_oxygens_on_Si": 0.5, "share_of_its_oxygens_on_Hf": 0.5}, "Li": {"effective_coordination_number": 3.41, "oxygen_bond_angstrom": 1.942, "share_of_its_oxygens_on_Si": 0.43, "share_of_its_oxygens_on_Hf": 0.57}}, "Si_O_Si_bridges": 42, "oxygens_on_one_Si": 12, "O_O_bonds": 0}, "HSE06_on_that_structure": {"vacuum_step_hafnia_less_silica_eV": -0.92, "slab_gap_eV": 4.923}, "structure_from_the_learned_potentials": {"cell_angstrom": [10.5, 10.5, 27.0], "elements": "O O Si O Si O Si O O O O Si O Si O O Si O O O O O O Si O O O O Si O O O Si Si Si O O Si O O Si O Si O O Si Si O O Si O Si Si O Si Si O O O O O O O O O O O Si O O Si Si O O Hf Hf O O O Hf Hf O O O O Hf Hf O Hf O Hf Hf O O O O O O O Hf Hf O O O O O O O O O Hf Hf O O O Hf Hf O O Hf O Hf O O O O Hf O Hf Hf O Hf Hf O O O O O Hf O Hf O O O O Li In In O Li O O", "tags": "00001100111011010101000000110000100001011011001110101111010001100100101011122122111212212221211121221111211112211212122221222111222112221212122111111111", "positions_angstrom": [[2.664, 7.051, 7.466], [5.564, 3.476, 7.937], [6.219, 0.589, 6.967], [2.446, 10.055, 8.877], [5.176, 2.309, 11.302], [7.372, 10.004, 10.37], [6.163, 3.412, 6.437], [1.375, 8.033, 5.433], [9.895, 0.427, 12.545], [6.851, 6.576, 10.017], [0.249, 7.347, 12.161], [8.824, 4.387, 7.255], [4.554, 4.342, 14.73], [2.717, 0.58, 12.067], [7.292, 1.156, 8.079], [0.835, 5.422, 10.554], [5.41, 6.345, 5.943], [4.187, 7.058, 9.865], [6.736, 7.254, 5.634], [10.386, 9.725, 10.042], [0.376, 8.959, 7.684], [8.032, 5.595, 7.935], [9.531, 3.603, 8.495], [0.558, 3.048, 8.517], [3.46, 4.846, 8.516], [6.916, 9.828, 6.233], [4.059, 1.148, 11.355], [6.567, 1.927, 10.583], [0.179, 8.973, 6.086], [4.008, 6.889, 5.249], [3.392, 2.081, 8.537], [5.607, 4.732, 5.619], [0.919, 4.012, 11.35], [7.649, 8.38, 6.425], [3.836, 6.4, 8.393], [9.908, 4.815, 6.114], [5.872, 1.86, 5.97], [10.31, 0.542, 10.981], [5.21, 6.528, 7.542], [1.464, 7.81, 9.892], [5.669, 3.135, 14.414], [7.77, 8.082, 8.035], [5.531, 6.907, 10.842], [9.405, 6.998, 9.796], [9.162, 8.438, 5.787], [3.307, 0.58, 7.915], [8.039, 6.818, 8.973], [5.325, 1.892, 15.378], [7.192, 3.57, 14.405], [0.934, 4.253, 6.009], [2.295, 4.029, 12.206], [4.21, 3.451, 8.801], [7.611, 1.002, 9.73], [5.252, 5.77, 11.916], [1.082, 9.194, 9.093], [7.006, 9.418, 11.852], [0.987, 2.714, 5.387], [4.568, 3.5, 10.379], [1.383, 4.032, 7.538], [1.86, 5.415, 5.375], [4.829, 0.07, 7.663], [1.055, 3.026, 10.038], [9.144, 1.401, 10.184], [2.594, 0.757, 6.46], [7.766, 3.491, 6.455], [5.21, 2.977, 12.79], [0.278, 0.039, 5.58], [2.464, 6.873, 5.846], [5.748, 8.32, 11.634], [0.528, 1.597, 7.769], [0.28, 6.909, 10.624], [1.073, 1.298, 6.239], [3.573, 9.315, 15.378], [6.289, 10.479, 12.84], [7.252, 4.618, 17.936], [2.374, 8.73, 21.33], [0.903, 8.733, 19.937], [4.994, 10.325, 17.842], [8.874, 8.741, 19.729], [2.376, 1.728, 21.33], [9.02, 8.649, 17.605], [6.049, 5.489, 16.608], [7.675, 2.818, 17.38], [1.228, 10.481, 21.751], [2.71, 1.806, 16.892], [2.375, 5.226, 21.328], [10.291, 3.479, 20.214], [9.847, 1.215, 15.479], [7.628, 5.232, 21.314], [3.673, 6.979, 21.7], [5.038, 6.981, 20.224], [4.506, 1.697, 17.203], [3.672, 10.479, 21.705], [10.282, 7.14, 18.033], [9.747, 0.007, 17.952], [1.434, 0.81, 11.096], [8.874, 1.731, 19.732], [10.443, 3.466, 18.127], [0.906, 5.229, 19.931], [5.036, 10.48, 20.227], [3.979, 5.355, 17.443], [0.68, 6.547, 15.238], [2.112, 4.805, 17.28], [4.817, 7.006, 18.227], [3.62, 8.734, 19.744], [5.84, 8.069, 15.039], [0.74, 9.083, 14.398], [5.042, 3.587, 18.063], [3.078, 9.515, 12.389], [6.15, 8.732, 19.931], [5.039, 3.48, 20.224], [0.532, 0.53, 14.147], [7.063, 8.137, 17.332], [6.152, 1.729, 19.938], [8.474, 6.178, 14.048], [10.293, 6.981, 20.213], [3.828, 4.963, 12.978], [8.925, 6.984, 21.682], [6.482, 10.478, 21.749], [7.627, 8.732, 21.316], [8.878, 5.232, 19.729], [7.32, 6.824, 15.642], [1.228, 3.481, 21.751], [8.923, 10.483, 21.692], [3.624, 1.727, 19.744], [8.549, 5.64, 16.892], [2.284, 7.71, 14.844], [2.27, 1.237, 13.491], [7.63, 1.729, 21.32], [10.29, 10.483, 20.217], [3.672, 3.476, 21.7], [0.223, 5.338, 16.826], [9.439, 1.984, 17.251], [6.152, 5.232, 19.93], [6.483, 3.484, 21.745], [1.23, 6.978, 21.745], [3.066, 6.787, 13.298], [8.923, 3.482, 21.685], [4.936, 8.522, 16.886], [3.624, 5.226, 19.744], [9.608, 7.83, 13.722], [0.906, 1.732, 19.935], [6.484, 6.982, 21.744], [8.224, 8.652, 12.583], [8.883, 8.278, 15.598], [1.834, 2.964, 17.949], [4.789, 9.415, 13.686], [9.08, 4.126, 13.95], [10.152, 3.671, 12.28], [2.758, 7.911, 11.47], [10.11, 3.826, 15.671], [3.451, 6.955, 16.257]]}, "structure_after_r2SCAN": {"cell_angstrom": [10.5, 10.5, 27.0], "elements": "O O Si O Si O Si O O O O Si O Si O O Si O O O O O O Si O O O O Si O O O Si Si Si O O Si O O Si O Si O O Si Si O O Si O Si Si O Si Si O O O O O O O O O O O Si O O Si Si O O Hf Hf O O O Hf Hf O O O O Hf Hf O Hf O Hf Hf O O O O O O O Hf Hf O O O O O O O O O Hf Hf O O O Hf Hf O O Hf O Hf O O O O Hf O Hf Hf O Hf Hf O O O O O Hf O Hf O O O O Li In In O Li O O", "tags": "00001100111011010101000000110000100001011011001110101111010001100100101011122122111212212221211121221111211112211212122221222111222112221212122111111111", "positions_angstrom": [[2.664, 7.051, 7.466], [5.564, 3.476, 7.937], [6.219, 0.589, 6.967], [2.446, 10.055, 8.877], [5.078, 2.218, 11.24], [7.183, 10.025, 10.245], [6.163, 3.412, 6.437], [1.375, 8.033, 5.433], [10.049, 0.637, 12.622], [6.87, 6.558, 10.031], [0.262, 7.386, 12.094], [8.824, 4.387, 7.255], [4.211, 4.182, 14.647], [2.638, 0.516, 11.969], [7.292, 1.156, 8.079], [0.981, 5.478, 10.446], [5.41, 6.345, 5.943], [4.196, 7.034, 9.865], [6.736, 7.254, 5.634], [10.336, 9.752, 10.06], [0.376, 8.959, 7.684], [8.032, 5.595, 7.935], [9.531, 3.603, 8.495], [0.558, 3.048, 8.517], [3.46, 4.846, 8.516], [6.916, 9.828, 6.233], [4.029, 0.997, 11.236], [6.504, 1.973, 10.538], [0.179, 8.973, 6.086], [4.008, 6.889, 5.249], [3.392, 2.081, 8.537], [5.607, 4.732, 5.619], [0.764, 4.069, 11.249], [7.649, 8.38, 6.425], [3.836, 6.4, 8.393], [9.908, 4.815, 6.114], [5.872, 1.86, 5.97], [10.287, 0.572, 11.038], [5.21, 6.528, 7.542], [1.476, 7.87, 9.853], [5.377, 2.984, 14.339], [7.77, 8.082, 8.035], [5.54, 6.86, 10.857], [9.433, 6.972, 9.764], [9.162, 8.438, 5.787], [3.307, 0.58, 7.915], [8.047, 6.816, 8.975], [4.931, 1.647, 15.158], [6.896, 3.479, 14.322], [0.934, 4.253, 6.009], [2.019, 3.934, 12.27], [4.21, 3.451, 8.801], [7.561, 1.019, 9.719], [5.233, 5.692, 11.897], [1.046, 9.254, 9.102], [6.896, 9.441, 11.736], [0.987, 2.714, 5.387], [4.454, 3.473, 10.403], [1.383, 4.032, 7.538], [1.86, 5.415, 5.375], [4.829, 0.07, 7.663], [1.052, 3.028, 10.018], [9.07, 1.378, 10.24], [2.594, 0.757, 6.46], [7.766, 3.491, 6.455], [5.0, 2.882, 12.722], [0.278, 0.039, 5.58], [2.464, 6.873, 5.846], [5.695, 8.302, 11.596], [0.528, 1.597, 7.769], [0.327, 6.928, 10.565], [1.073, 1.298, 6.239], [3.318, 9.339, 15.18], [6.24, 10.54, 12.735], [7.077, 4.562, 17.534], [1.902, 8.461, 20.892], [0.432, 8.464, 19.499], [4.519, 10.158, 17.518], [8.403, 8.472, 19.291], [1.904, 1.459, 20.892], [8.611, 8.404, 17.237], [5.767, 5.356, 16.278], [7.079, 2.696, 17.121], [0.757, 10.213, 21.313], [1.967, 1.418, 16.079], [1.903, 4.957, 20.89], [9.82, 3.211, 19.776], [9.521, 1.333, 15.338], [7.157, 4.963, 20.876], [3.201, 6.71, 21.262], [4.566, 6.712, 19.786], [3.755, 1.397, 16.835], [3.2, 10.21, 21.267], [9.88, 6.925, 17.635], [9.323, -0.282, 17.6], [1.423, 0.8, 10.959], [8.403, 1.462, 19.294], [9.844, 3.208, 17.643], [0.435, 4.96, 19.493], [4.564, 10.212, 19.789], [3.621, 5.1, 16.827], [0.44, 6.734, 14.823], [1.716, 4.624, 16.724], [4.346, 6.709, 17.798], [3.149, 8.466, 19.306], [5.512, 8.012, 14.719], [0.53, 9.206, 14.311], [4.287, 3.237, 17.556], [2.963, 9.434, 12.354], [5.678, 8.463, 19.493], [4.567, 3.211, 19.786], [0.623, 0.677, 14.395], [6.666, 7.869, 16.999], [5.681, 1.46, 19.5], [8.2, 6.189, 13.626], [9.822, 6.712, 19.775], [3.659, 4.849, 12.788], [8.454, 6.715, 21.244], [6.01, 10.21, 21.311], [7.156, 8.463, 20.878], [8.406, 4.964, 19.291], [6.962, 6.697, 15.182], [0.756, 3.212, 21.313], [8.452, 10.214, 21.254], [3.153, 1.458, 19.306], [8.292, 5.475, 16.328], [2.122, 7.802, 14.323], [2.317, 1.206, 13.381], [7.158, 1.461, 20.882], [9.818, 10.214, 19.779], [3.201, 3.207, 21.262], [-0.037, 5.382, 16.214], [8.766, 1.67, 17.095], [5.681, 4.963, 19.492], [6.011, 3.215, 21.307], [0.759, 6.709, 21.307], [2.929, 6.667, 12.908], [8.451, 3.213, 21.247], [4.579, 8.297, 16.603], [3.152, 4.958, 19.306], [9.477, 7.857, 13.54], [0.434, 1.463, 19.497], [6.012, 6.714, 21.306], [8.217, 8.78, 12.34], [8.443, 8.208, 15.248], [1.02, 2.864, 16.714], [4.678, 9.707, 13.665], [8.719, 4.093, 13.556], [9.78, 3.909, 11.844], [2.902, 7.895, 11.242], [10.134, 3.98, 14.942], [3.137, 6.85, 15.74]]}, "run_times": ["melt and quench of 2 cells with the learned potential PET-MAD, 64 runs (152 atoms): 3,425 to 6,943 s each on 4 vCPUs (AMD EPYC, Intel Xeon).", "r²SCAN relaxation, 128 runs (152 atoms): 103 to 882 s each on 16 vCPUs (AMD EPYC, Intel Xeon).", "HSE06 single point, 4 runs (152 atoms): 341 to 690 s each on 16 vCPUs (AMD EPYC, Intel Xeon)."]}